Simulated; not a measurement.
{"what": "Modifying a surface, as before an etch: added S, on bare Nb(110)", "coverage": "1 S atom in the cell, which is 1.1 per nm², or 1/12 for each (1×1) cell of the unreconstructed face", "series": "The coverage changes, through 1, 3, 4, 6, 9, 12 and 18 in the cell.", "method": "Plane-wave PAW DFT in our DFT code, with a smooth cutoff centred on 570 eV, a shifted 3×4 mesh, a dipole correction, and Gaussian smearing of 0.2 eV, extrapolated to zero. Slabs and gases were relaxed in r²SCAN+rVV10. RPBE and rev-vdW-DF2 are single points on the r²SCAN+rVV10 structures and lattice, and of those only rev-vdW-DF2 has dispersion. The cell keeps the untreated lattice, so a modified layer can be strained. Energies have no zero-point, thermal or spin–orbit terms, and none is a barrier. Each slab's energy had a search for lower electronic states, spin-polarised ones included. Each gas is the lowest of a few shapes, in each functional's own lowest spin, which needn't be the measured ground state.", "starting_surface": "Nb₆₀, over 92.1 Å². The slab was cut from the bulk crystal, with 5 atomic layers. The lowest 2 are held at the bulk's places.", "search": "Basin hopping with short anneals, on the learned potentials PET-MAD-XS and PET-MAD-S (1.6), which have no spin, tried 6,401 structures, with the added atoms on the surface, in its bonds and beneath it. The lowest structures with other added elements were also tried here, first on a learned potential. The surface's own atoms could move, but none was added or lost. A structure didn't count if a molecule had come off, if two like added atoms had bonded, if one lay among the held atoms, or if it stood over 6 Å above the starting top. DFT calculated 1 of them and relaxed 1, with PET-MAD-S choosing the optimiser's steps. DFT ranked them without spin, apart from the few that had a search for lower states. The lowest in this cell needn't be the real surface's form, nor one that it can reach.", "known_errors": "This kind's check against measurements passed for structures, and missed for energies and levels. In r²SCAN+rVV10, 25 bond lengths of adatoms on metals, Si and Ge were off by a mean 1.3% (0.03 Å), and the commonest site was right in all 30 layers, though for I on Ni(100) the lowest structure was a rebuilt one, and not the measured overlayer. It overbound H, O, Cl and I on metals by a mean 12% of the bond to the free atom (0.41 eV in 14 cases, against a mark of 8%), and by 28% in the four with a halogen. On those 14, rev-vdW-DF2 erred by 12% and RPBE by 5%. They take the lowest calculated coverage, which can be below the measured one. In r²SCAN+rVV10, eight changes of a work function, ionisation energy or electron affinity were off by a mean 38% (0.51 eV, against a mark of 25%), and 11 of 12 measured signs were right. The largest error was 87% (2.6 eV), for O on diamond, where the search found a rebuilt layer that the real surface needn't have. Against nine measured enthalpies of reactions among main-group gases, the bare electronic energies were off by a mean 2% (0.16 eV) in r²SCAN+rVV10, 8% in RPBE, 5% in rev-vdW-DF2 and 2% in HSE06. Against four of tungsten's fluorides, which also lack spin–orbit coupling, r²SCAN+rVV10 overbound by a mean 7% (0.9 eV). Removal energies haven't been checked against measurements, and aren't etch rates. They can jump by several eV between coverages, with how well the hole heals. Of about 1,600 whose remaining atoms another calculation also reached, a fifth were over 10% lower with the rest in its lowest known form. RPBE's removal energies can be far below the others'. In one test each on Si, TiN and HfO₂, relaxing the slabs in RPBE at its own volume raised them by 1, 5 and 19% (up to 0.65 eV), which closed under a fifth of that difference. A second search, twice as hard and from another seed, ended over 0.05 eV a cell above or below the first in 3 of 78 plain overlayers, and in 33 of 76 rebuilt layers. Those 33 differed by a median 3% of the mean reaction energy (0.04 eV), and four by over 10%. On the same structures and one k-point, VASP differed from our DFT code by a mean 0.7% in both 173 reaction energies (0.01 eV) and 100 removal energies (0.03 eV).", "lowest_structure_in_r²SCAN+rVV10": "The added atoms lie on the surface, and break none of its back bonds.", "reaction_energies_eV (negative is downhill)": [{"reaction": "1/2 S₂(g) → S(surface)", "mean_from_the_starting_surface": {"r²SCAN+rVV10": -4.43, "RPBE": -3.71, "rev-vdW-DF2": -4.15}, "methods_on_its_sign": "they agree"}, {"reaction": "S(g) → S(surface)", "mean_from_the_starting_surface": {"r²SCAN+rVV10": -6.85, "RPBE": -6.05, "rev-vdW-DF2": -6.61}, "methods_on_its_sign": "they agree"}, {"reaction": "H₂S(g) → S(surface) + H₂(g)", "mean_from_the_starting_surface": {"r²SCAN+rVV10": -3.61, "RPBE": -2.94, "rev-vdW-DF2": -3.38}, "methods_on_its_sign": "they agree"}], "taking_off_an_atom": {"about": "The energy to take one atom of the surface into the gas, alone or with ligands from within 5 Å. PET-MAD-S ranked up to 12 unlike atoms that have enough within that reach, mostly with only their own and the nearest others, and DFT relaxed what the easiest of those left behind. That had no further search, so each value is an upper bound on its reaction's energy in this cell. A lone atom was taken from a modified site. Bonds and moves are net changes, since a like atom can drop into the hole. Only these products were tried.", "from_this_surface": [{"leaves_as": "Nb(g)", "its_unpaired_electrons_in_r²SCAN+rVV10": 5, "energy_eV": {"r²SCAN+rVV10": 8.07, "RPBE": 7.69, "rev-vdW-DF2": 8.62}, "methods_on_the_sign": "they agree", "bonds_cut": {"Nb–Nb": 6, "Nb–S": 1}, "net_bonds_gained_by_the_rest": {"Nb–S": 1}, "atoms_tried": 2, "largest_move_of_the_rest_Å": 1.2}], "from_the_starting_surface": [{"leaves_as": "Nb(g)", "its_unpaired_electrons_in_r²SCAN+rVV10": 5, "energy_eV": {"r²SCAN+rVV10": 8.08, "RPBE": 7.62, "rev-vdW-DF2": 8.63}, "methods_on_the_sign": "they agree", "bonds_cut": {"Nb–Nb": 6}, "atoms_tried": 2, "largest_move_of_the_rest_Å": 0.13}]}, "the_modified_layer": {"about": "All in r²SCAN+rVV10, as means over each group. For the surface's own atoms, two numbers are the values before and after the modification. Bonds are judged by distance. A back bond joins two of the starting surface's atoms, other than H and terminal groups, and counts as broken once it's 25% longer or another atom has gone into it. ICOHP (more negative for a stronger covalent bond, and not a bond energy) and the bond order ICOBI come from our DFT code's own, still provisional projection, and compare only between bonds of the same elements. Bader's charges are left out where their basins are in doubt. Löwdin's depend on the projection, and show only trends.", "added_atoms": [{"atoms": "1 S, bonded to 4 Nb", "height_over_those_Å": 1.63, "Bader_charge_e": -1.09, "Löwdin_charge_e": -0.37, "S–Nb": {"length_Å": 2.612, "range_Å": [2.42, 2.8], "ICOHP_eV": -2.72, "ICOBI": 0.47}}], "lowest_and_highest_added_atom_over_the_starting_top_Å": [1.7, 1.7], "mean_distance_to_the_nearest_like_added_atom_Å": {"S": 9.32}, "the_surface's_atoms": [{"atoms": "4 Nb, bonded to 1 S of the added atoms", "rise_Å": 0.07, "Bader_charge_e": [-0.1, 0.22], "change_of_Löwdin_charge_e": 0.15, "back_bonds_an_atom": {"before": 6.0, "kept": 6.0}, "kept_back_bonds": {"to": "Nb", "length_Å": [2.827, 2.853], "ICOHP_eV": [-2.13, -1.96], "ICOBI": [0.602, 0.546]}}], "broken_back_bonds_in_the_cell": 0}, "levels_eV": {"work_function_before_and_after": {"r²SCAN+rVV10": [4.69, 4.78], "RPBE": [4.38, 4.5], "rev-vdW-DF2": [4.72, 4.84]}, "its_change": {"r²SCAN+rVV10": 0.09, "RPBE": 0.12, "rev-vdW-DF2": 0.12}}, "other_structures": {"others_that_r²SCAN+rVV10_relaxed_to_within_0.01_to_0.2_eV_a_cell": 0}, "structure": {"about": "Relaxed in r²SCAN+rVV10, in Cartesian Å, and without its 36 deepest atoms.", "cell": [[10.925, 0.0, 0.0], [-3.973, 8.427, 0.0], [0.0, 0.0, 29.0]], "added": ["S 10.92 0.00 12.92"], "others": ["Nb 9.94 2.08 11.32", "Nb 7.93 6.35 11.32", "Nb -0.52 4.91 11.26", "Nb 7.46 3.52 11.26", "Nb 5.36 7.68 11.25", "Nb 1.59 0.75 11.25", "Nb 4.49 2.12 11.20", "Nb 2.46 6.31 11.20", "Nb 1.98 3.53 11.19", "Nb 0.01 7.71 11.19", "Nb 4.97 4.90 11.19", "Nb 6.94 0.72 11.19", "Nb 8.94 4.21 9.04", "Nb 10.92 0.00 9.02", "Nb 0.48 2.81 9.01", "Nb 6.47 5.62 9.01", "Nb 8.45 1.42 9.01", "Nb -1.50 7.01 9.01", "Nb 5.97 2.82 8.98", "Nb 0.98 5.61 8.98", "Nb 3.48 4.21 8.95", "Nb 1.49 8.43 8.95", "Nb 3.01 1.42 8.94", "Nb 3.94 7.01 8.94"]}, "run_times": ["r²SCAN+rVV10 relaxation of the starting surface in our DFT code, with other functionals' single points (60 atoms): 4,044 s on 16 vCPUs (Intel Xeon).", "r²SCAN+rVV10 relaxations of a gas in our DFT code, with other functionals' single points, 5 runs (1 to 3 atoms): 29 to 966 s each on 8 vCPUs (AMD EPYC).", "relaxations with the treatment undone, on the learned potential PET-MAD-S (1.6): 13 s on 32 vCPUs (AMD EPYC 9755).", "r²SCAN+rVV10 relaxations of the surfaces that products leave behind, in our DFT code, with other functionals' single points, 2 runs (59 to 60 atoms): 915 to 1,246 s each on 32 vCPUs (AMD EPYC).", "basin hopping on the learned potentials PET-MAD-XS and PET-MAD-S (1.6), 2 runs (61 atoms): 353 to 602 s each on 16 vCPUs (AMD EPYC).", "r²SCAN+rVV10 relaxations of a coverage's candidates in our DFT code, with other functionals' single points (61 atoms): 885 s on 32 vCPUs (AMD EPYC).", "relaxations with a learned potential, and not DFT (61 atoms): 1 s on one shared H100."]}